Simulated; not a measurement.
{"material": "amorphous Al₃₈Hf₃₇Zr₂₅ oxynitride with 42% N", "family": "amorphous high-κ oxides", "design": {"base": "Al", "second": "Hf", "second_percent": 37, "third": "Zr", "third_percent": 25, "fourth": null, "fourth_percent": 0, "nitrogen": 42}, "nominal_atomic_percent": {"Al": 15.23, "Hf": 14.82, "N": 25.17, "O": 34.76, "Zr": 10.02}, "method": "One cell of this glass, which learned potentials quenched from the melt and DFT then relaxed. One cell's values scatter about the glass's. Springs kept the hot anions from pairing. So fast a quench leaves more disorder than a real glass has, and the composition may really crystallise or unmix. VASP then calculated the cells in r²SCAN+rVV10 at one k-point, without spin. A cell counts as relaxed if no force is over 0.15 eV/Å. A learned potential proposes how the ions follow a strain or a field, and directions in which it slides are pinned. That can leave one cell's modulus a fifth too high. The moduli are Voigt's averages, an upper bound. Neighbours are counted within 1.32 times the cation's usual distance to its three nearest anions, and their means are over the cations. The mean bond length averages each kind of bond's median. The formation energy is from the elements' crystals and molecules, whose runs had their own cutoff and k-meshes, with no correction. The electrons' responses are plain r²SCAN's. The spectrum is of independent electrons on a finer mesh, with the empty bands raised by HSE06's shift. Tauc's line is fitted where α is 30,000 to 200,000 per cm, and no gap is given where it ends well below the cells' lowest transitions. The index is at 633 nm, from ε∞ in a finite field, with that spectrum's dispersion.", "check_against_measurements": {"summary": "Against measurements on dense films and bulk glasses of oxides and oxynitrides, this method's mean error, and its root-mean-square error in a change, were: density 1% low and 5% (45 cases); Young's modulus 18% low and 21% (29 cases); index 1% high and 3% (34 cases); dielectric constant κ 3% low and 37% (76 cases); Tauc gap 13% low and 23% (31 cases, and 1 with no value). Over amorphous materials of all sorts, they were 1% high and 2% for 50 bond lengths, and 1% high and 13% for 53 coordination numbers. No formation energy or thermal conductivity was compared.", "properties": {"density": {"bar": "met", "least_change_taken_as_resolved": "12%"}, "Young's modulus": {"bar": "missed, with an error in a change of 21% (23% among films), against a bar of 11% and 64% for predicting no change", "least_change_taken_as_resolved": "26%"}, "refractive index": {"bar": "missed, with an error in a change of 4.1% among films, against a bar of 3.5% and 19% for predicting no change", "least_change_taken_as_resolved": "7%"}, "dielectric constant κ": {"bar": "missed, with an error in a change of 37% (45% among films), against a bar of 15% and 90% for predicting no change", "least_change_taken_as_resolved": "57%"}, "Tauc gap": {"bar": "missed, with an error in a change of 23%, against a bar of 9% and 39% for predicting no change", "least_change_taken_as_resolved": "26%"}, "mean bond length": {"bar": "missed, with an error in a change of 2.7% among films, against a bar of 2% and 22% for predicting no change", "least_change_taken_as_resolved": "4%"}, "mean coordination number": {"bar": "missed, with an error in a change of 13% (15% among films), against a bar of 10% and 69% for predicting no change", "least_change_taken_as_resolved": "17%"}}}, "atoms_in_the_cell": {"Al": 16, "Hf": 15, "N": 26, "O": 35, "Zr": 10}, "density_g_per_cm3": 6.731, "youngs_modulus_gpa": 165.069, "mean_coordination": 5.463, "mean_bond_length_angstrom": 2.047, "formation_energy_ev_per_atom": -2.633, "bulk_modulus_gpa": 135.144, "shear_modulus_gpa": 63.663, "failures": [], "structure_from_the_learned_potential": {"cubic_cell_side_angstrom": 10.704, "positions_angstrom": {"Al": [[1.621, 4.882, 2.492], [1.221, 9.475, 6.862], [10.219, 0.884, 6.173], [2.093, 2.031, 6.468], [5.416, 8.957, 4.033], [1.828, 6.818, 7.781], [7.888, 9.544, 1.569], [3.759, 4.948, 5.867], [10.167, 3.631, 0.201], [10.242, 7.235, 6.359], [10.579, 2.598, 3.424], [1.144, 4.822, 5.321], [8.415, 0.734, 9.836], [7.832, 9.475, 6.729], [1.903, 4.645, 9.992], [2.67, 1.969, 1.824]], "Hf": [[9.693, 9.073, 8.822], [0.447, 0.106, 1.483], [5.722, 7.28, 1.387], [8.251, 6.301, 10.643], [2.556, 0.197, 4.026], [3.41, 9.531, 0.913], [2.804, 7.676, 3.853], [0.836, 1.402, 9.123], [4.674, 6.179, 9.248], [7.377, 6.316, 7.433], [9.992, 4.088, 7.843], [7.953, 3.067, 1.701], [9.14, 5.878, 3.084], [7.752, 0.29, 4.061], [7.039, 3.518, 9.048]], "N": [[1.801, 1.245, 0.269], [3.777, 0.36, 2.426], [6.132, 5.74, 0.03], [9.28, 10.213, 2.641], [4.666, 0.016, 10.481], [7.835, 10.163, 8.535], [3.687, 4.301, 10.003], [1.523, 9.328, 2.992], [4.883, 7.227, 4.911], [2.63, 1.497, 8.141], [5.892, 7.625, 8.141], [8.506, 5.307, 8.857], [5.577, 2.186, 8.381], [0.277, 4.405, 3.721], [1.255, 1.478, 3.019], [4.465, 7.989, 10.523], [8.971, 4.839, 1.089], [8.693, 7.921, 7.201], [0.023, 10.59, 7.833], [0.388, 5.603, 6.818], [8.8, 2.532, 9.828], [0.571, 3.556, 9.365], [7.322, 6.894, 2.754], [10.143, 7.383, 2.115], [6.936, 1.864, 3.022], [6.482, 9.825, 2.78]], "O": [[4.262, 2.282, 1.002], [8.195, 3.272, 7.097], [2.536, 5.841, 4.757], [9.385, 1.948, 4.657], [9.879, 7.506, 10.15], [0.451, 7.996, 7.828], [1.931, 6.367, 9.509], [2.416, 3.746, 6.036], [2.156, 6.582, 2.236], [6.427, 3.077, 0.396], [7.779, 4.246, 3.44], [9.938, 10.618, 10.427], [5.274, 4.169, 5.215], [9.045, 10.282, 5.612], [1.234, 0.354, 5.7], [2.683, 8.521, 7.359], [9.912, 2.417, 1.691], [7.334, 8.31, 0.335], [3.52, 6.111, 7.289], [9.607, 7.015, 4.694], [0.238, 2.433, 6.852], [6.739, 1.378, 5.68], [6.512, 9.44, 5.484], [2.9, 3.736, 2.266], [0.88, 8.337, 5.43], [1.478, 9.14, 0.327], [7.352, 0.21, 0.468], [5.904, 4.97, 8.073], [4.259, 8.335, 2.537], [0.919, 4.862, 0.808], [3.533, 1.452, 5.473], [3.802, 9.427, 4.883], [7.543, 5.459, 5.634], [4.967, 10.067, 7.697], [4.89, 5.675, 2.479]], "Zr": [[4.554, 8.275, 6.712], [5.057, 1.1, 6.766], [7.34, 3.279, 5.255], [5.665, 0.864, 1.656], [6.143, 5.87, 4.104], [3.956, 1.883, 9.644], [10.341, 8.701, 3.682], [4.725, 4.25, 1.047], [5.938, 9.394, 9.495], [0.824, 7.257, 0.67]]}}, "structure_relaxed_by_dft": {"cubic_cell_side_angstrom": 10.685, "positions_angstrom": {"Al": [[1.618, 4.887, 2.49], [1.227, 9.461, 6.848], [10.195, 0.878, 6.164], [2.073, 2.019, 6.446], [5.416, 8.918, 4.02], [1.827, 6.816, 7.765], [7.868, 9.544, 1.553], [3.749, 4.926, 5.865], [10.163, 3.631, 0.208], [10.226, 7.23, 6.347], [10.556, 2.588, 3.425], [1.137, 4.813, 5.318], [8.39, 0.762, 9.798], [7.816, 9.469, 6.718], [1.9, 4.641, 9.965], [2.66, 1.965, 1.834]], "Hf": [[9.676, 9.056, 8.811], [0.418, 0.133, 1.466], [5.714, 7.26, 1.397], [8.246, 6.298, 10.641], [2.565, 0.199, 4.024], [3.383, 9.503, 0.917], [2.797, 7.659, 3.851], [0.839, 1.389, 9.11], [4.653, 6.189, 9.236], [7.36, 6.306, 7.403], [9.966, 4.079, 7.841], [7.954, 3.038, 1.679], [9.127, 5.853, 3.094], [7.713, 0.262, 4.062], [7.0, 3.551, 9.075]], "N": [[1.807, 1.26, 0.263], [3.771, 0.357, 2.419], [6.12, 5.706, 0.017], [9.265, 10.187, 2.622], [4.656, 0.004, 10.474], [7.824, 10.167, 8.504], [3.683, 4.289, 9.975], [1.536, 9.301, 2.947], [4.903, 7.207, 4.906], [2.635, 1.493, 8.117], [5.887, 7.627, 8.135], [8.484, 5.311, 8.843], [5.57, 2.193, 8.401], [0.265, 4.404, 3.716], [1.25, 1.471, 3.019], [4.442, 7.97, 10.519], [8.959, 4.822, 1.092], [8.682, 7.919, 7.189], [0.033, 10.567, 7.813], [0.379, 5.593, 6.819], [8.774, 2.559, 9.837], [0.569, 3.545, 9.35], [7.299, 6.868, 2.763], [10.14, 7.344, 2.111], [6.931, 1.851, 3.023], [6.461, 9.799, 2.762]], "O": [[4.242, 2.275, 1.013], [8.183, 3.252, 7.095], [2.535, 5.827, 4.755], [9.354, 1.959, 4.662], [9.874, 7.488, 10.129], [0.449, 7.987, 7.807], [1.945, 6.365, 9.493], [2.402, 3.732, 6.032], [2.166, 6.575, 2.233], [6.399, 3.057, 0.418], [7.779, 4.214, 3.415], [9.923, 10.637, 10.386], [5.259, 4.143, 5.234], [9.026, 10.275, 5.606], [1.225, 0.354, 5.688], [2.686, 8.518, 7.362], [9.919, 2.39, 1.684], [7.334, 8.288, 0.34], [3.507, 6.102, 7.273], [9.592, 7.021, 4.685], [0.229, 2.422, 6.848], [6.704, 1.367, 5.672], [6.515, 9.421, 5.457], [2.89, 3.73, 2.272], [0.912, 8.315, 5.406], [1.451, 9.138, 0.293], [7.342, 0.214, 0.45], [5.891, 4.978, 8.036], [4.262, 8.318, 2.543], [0.923, 4.855, 0.806], [3.508, 1.455, 5.451], [3.799, 9.408, 4.871], [7.564, 5.428, 5.61], [4.969, 10.071, 7.674], [4.868, 5.666, 2.478]], "Zr": [[4.551, 8.274, 6.693], [5.028, 1.139, 6.765], [7.371, 3.24, 5.239], [5.647, 0.866, 1.658], [6.131, 5.82, 4.101], [3.94, 1.881, 9.64], [10.333, 8.684, 3.658], [4.694, 4.234, 1.056], [5.941, 9.4, 9.465], [0.843, 7.244, 0.654]]}}, "run_times": ["melt and quench on the learned potential PET-MAD-S 1.6 (with VASP's single points, to correct its pressure), 6 runs (100 to 102 atoms): 5,613 to 7,305 s each on 4 vCPUs (AMD EPYC).", "r²SCAN+rVV10 relaxation in VASP, 6 runs (100 to 102 atoms): 314 to 542 s each on 16 vCPUs (AMD EPYC, Intel Xeon).", "r²SCAN response to a field in VASP, 4 runs (100 to 102 atoms): 1,353 to 2,212 s each on 16 vCPUs (AMD EPYC).", "r²SCAN+rVV10 force constants in VASP, 4 runs (100 to 102 atoms): 500 to 868 s each on 16 vCPUs (AMD EPYC, Intel Xeon).", "r²SCAN+rVV10 elastic constants in VASP, 6 runs (100 to 102 atoms): 682 to 1,962 s each on 16 vCPUs (AMD EPYC, Intel Xeon).", "HSE06 levels in VASP, 4 runs (100 to 102 atoms): 152 to 227 s each on 16 vCPUs (AMD EPYC).", "r²SCAN optical spectrum in VASP, 4 runs (100 to 102 atoms): 497 to 1,060 s each on 16 vCPUs (AMD EPYC, Intel Xeon)."]}